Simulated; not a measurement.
{"formula": "Li4TaNb3O12", "space_group": "R3", "property": "barrier to an ion's migration", "of": {"ion": "Li", "charge": 1, "mechanism": "vacancy", "path": "the easiest that leads in all three directions"}, "method": {"name": "r²SCAN in a supercell, on paths from nudged elastic bands in the learned potential PET-MAD", "program": "The DFT code, with UPET 0.3.1 and ASE 3.30 for the paths"}, "notes": ["The barrier is the least energy, above the lowest form of one isolated vacancy, at which the hops that were found join into one network in three directions. The energy to make the vacancy, its binding to other defects, and zero-point motion are left out.", "The supercell has 80 atoms and repeats every 10.3 Å, with the crystal's lattice held. The vacancy is made by removing Li⁺, against a uniform background charge, so no polaron goes with it.", "The potential's own values and the size corrections come from structures that the learned potential PET-MAD relaxed and DFT didn't. The potential was trained on r²SCAN, and has no notion of charge.", "Each energy has its own size correction, for the strain between the defect and its periodic copies, which the potential finds in a cell of 320 atoms.", "An element's sites are numbered in the order in which the structure lists them.", "Fixed settings of the search for hops, unless a run says otherwise: BFGS relaxes the defect's forms to 0.015 eV/Å or for 150 steps, whichever comes first. A band starts with 5 to 9 images between its ends, and has springs of 1 eV/Å² and the improved tangent. FIRE moves it to 0.3 eV/Å or for 25 steps, and then, with its top image climbing and looser limits for the others, to 0.04 eV/Å or for 80 steps. A band that passes a resting place is split there. A top image that hasn't settled is then moved on its own, by BFGS. A hop is given up if its ends relax to other places, if over 0.12 eV/Å is left on its top image, or if an atom jumps over 2.2 Å between images. In a larger cell BFGS relaxes each form and saddle to 0.01 eV/Å or for 110 steps, with a saddle kept from moving along its band. Any band still running 120 minutes into the search is stopped, and so is any relaxation at 180 minutes.", "Fixed settings of DFT's correction of a hop: it takes up to 10 quasi-Newton steps, which start from the potential's force constants and move no atom over 0.2 Å. They end once the next is predicted to change the energy by under 0.02 eV, or 0.06 after the last that is allowed, and that change is added. A saddle whose first forces reach 0.15 eV/Å (rms) is also tested by a step off it, if any step is left.", "The values leave out spin–orbit coupling.", "The remaining notes are on the crystal's structure and ground state.", "In a wide-gap oxide of Ti, V, Nb, Ta, Mo or W, the gap in r²SCAN is typically 0 to 15% below the measured edge of absorption, by our tests."], "caution": "Some of these results are doubtful; see the notes after them.", "structure": {"cell": {"a": 5.137, "c": 27.725}, "sites": [["Li", "3a", 0, 0, 0], ["Li", "3a", 0, 0, 0.248], ["Li", "3a", 0, 0, 0.4984], ["Li", "3a", 0, 0, 0.7486], ["Ta", "3a", 0, 0, 0.3573], ["Nb", "3a", 0, 0, 0.1076], ["Nb", "3a", 0, 0, 0.6077], ["Nb", "3a", 0, 0, 0.8577], ["O", "9b", 0.0099, 0.3783, 0.4732], ["O", "9b", 0.0105, 0.6318, 0.723], ["O", "9b", 0.0101, 0.6316, 0.2232], ["O", "9b", 0.0108, 0.3799, 0.9732]], "relaxed_in": "r²SCAN", "starting_structure": "an ordered model of a disordered alloy, made by putting other elements into a structure from the Materials Project or the Crystallography Open Database and relaxing it with the learned potential PET-OMat"}, "values": {"barrier_in_all_three_directions_eV": 1.37, "hops_calculated_in_DFT": [{"between": "Li2 and Li3", "length_Å": 3.75, "saddle_above_the_lowest_form_eV": 1.29}, {"between": "Li2 and Li1", "length_Å": 3.79, "saddle_above_the_lowest_form_eV": 1.3}, {"between": "Li3 and Li4", "length_Å": 3.76, "saddle_above_the_lowest_form_eV": 1.35}, {"between": "Li1 and Li4", "length_Å": 3.73, "saddle_above_the_lowest_form_eV": 1.37}], "energy_above_the_lowest_form_eV": {"Li2": 0.0, "Li1": 0.02, "Li3": 0.05, "Li4": 0.12}, "neighbours_of_the_moving_ion": {"at_the_limiting_saddle": "2 O at 1.74 to 1.80 Å, 3 more O at 2.08 to 2.58 Å and 2 Ta at 2.60 to 2.76 Å", "nearest_other_atom_there": "Nb at 2.73 Å", "nearest_O_there_had_they_not_moved": "1.43 to 1.62 Å", "nearest_O_when_it_is_on_its_lattice_site": "6 at 2.04 to 2.25 Å"}, "size_correction_in_the_barrier_eV": -0.04, "by_the_learned_potential_alone": {"barrier_in_all_three_directions_eV": 1.35, "energies_along_the_limiting_hop_without_size_correction_eV": [0.0, 0.16, 0.44, 0.85, 1.22, 1.39, 0.99, 0.38, 0.13], "limiting_hop_bows_by_Å": 0.7}}, "ground_state": {"method": "r²SCAN", "program": "dft", "energy_above_hull_meV_per_atom": 1, "magnetic_order": "none"}, "notes_on_the_results": {"notes": ["As the potential relaxes it, without DFT, the vacancy is lowest at Li1. It is as low at Li2, 0.07 eV higher at Li3 and 0.13 eV higher at Li4.", "For the lowest vacancy, the other forms and 2 of the other saddles, DFT's energy is that of a structure which the potential relaxed and DFT didn't, since DFT's forces on it were already small.", "On the potential's vacancy and saddle, r²SCAN found forces of 0.06 eV/Å (rms). Relaxing the saddle in r²SCAN moved atoms by up to 0.05 Å. That took 1 step for the saddle.", "The easiest path, which crosses the crystal in the ab plane, takes 1.29 eV, by a calculation that rests partly on structures which only the potential relaxed.", "In the supercell the potential has 1.26 eV for the saddle that limits its own easiest path, and on the same structures, with no atom moved, a second potential, PET-OMat, has 1.34 eV.", "The search follows a limited number of forms and hops, and can miss a lower path. Of 10 candidate hops, 8 were followed to a saddle."]}, "run_times": {"this_property": ["The learned potential PET-MAD, relaxations and nudged elastic bands for a vacancy's hops (79 atoms, at least 8 paths, minima and saddles relaxed again with 319 atoms): 6.8 min on 16 vCPUs (AMD EPYC).", "The learned potential PET-MAD, finite-difference Hessian to precondition DFT's steps, 8 runs (79 atoms): 53 s to 2.2 min each on 4 vCPUs, summing to 8.7 min.", "r²SCAN single point, 10 runs (79 atoms, 1 k-point, charged cell): 12 to 22 s each on 4 vCPUs (AMD EPYC), summing to 2.9 min.", "Together these used 2.6 vCPU-hours."]}}